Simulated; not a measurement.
{"formula": "Cs4Re6Se13", "space_group": "C2/c", "property": "band gap", "method": {"name": "HSE06, without phonons or spin–orbit coupling, but for the values that name the coupling", "program": "dft", "known_error": "In our tests on 150 semiconductors to which it gave 1 to 4 eV, HSE06 missed the measured gap by 0.3 eV on average, and was up to about 1 eV too narrow in ionic ones."}, "notes": ["The change that spin–orbit coupling makes to the gap is from HSE06 made self-consistent with it.", "In our tests on 16 gaps under 4 eV, HSE06 with the coupling was 0.2 eV narrower than measured on average, and it can be 1 eV narrower in an ionic crystal.", "Coordinates of k are in the reciprocal axes of the conventional cell."], "structure": {"cell": {"a": 10.295, "b": 17.848, "c": 14.195, "beta": 100.88}, "sites": [["Cs", "8f", 0.2003, 0.0185, 0.272], ["Cs", "8f", 0.2194, 0.3814, 0.4208], ["Re", "8f", 0.1341, 0.2163, 0.0751], ["Re", "8f", 0.1451, 0.2061, 0.8929], ["Re", "8f", 0.1532, 0.3389, 0.9772], ["Se", "4e", 0, 0.8617, 0.25], ["Se", "8f", 0.0079, 0.4607, 0.9308], ["Se", "8f", 0.0486, 0.1802, 0.3337], ["Se", "8f", 0.0544, 0.2612, 0.5549], ["Se", "8f", 0.13, 0.0886, 0.9931], ["Se", "8f", 0.144, 0.3436, 0.1539], ["Se", "8f", 0.1665, 0.3237, 0.8019]], "relaxed_in": "r²SCAN+rVV10", "starting_structure": "a calculated one from the Materials Project"}, "values": {"band_gap_eV": 1.84, "gap_type": "direct", "valence_top_at": "zone-boundary point k = (0, 1, 0)", "conduction_bottom_at": "zone-boundary point k = (0, 1, 0)", "least_direct_gap_eV": 1.84, "band_gap_with_spin_orbit_eV": 1.79, "least_direct_gap_with_spin_orbit_eV": 1.79}, "ground_state": {"method": "r²SCAN+rVV10", "program": "dft", "energy_above_hull_meV_per_atom": 0, "band_gap_eV": 1.26, "band_gap_with_spin_orbit_eV": 1.23, "magnetic_order": "none"}, "run_times": {"this_property": ["HSE06 single point with band energies, 2 runs (46 atoms, 3 k-points): 89 s (bands at 1 k-point) and 2.0 min (bands at 5 k-points) on 32 vCPUs (Intel Xeon).", "HSE06+SOC single point with band energies (46 atoms, 3 k-points, bands at 1 k-point): 5.3 min on 32 vCPUs (Intel Xeon).", "Together these used 4.7 vCPU-hours."]}}